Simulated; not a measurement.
{"formula": "BaFeRuO6", "space_group": "P312", "property": "Mössbauer parameters", "of": {"nucleus": "99Ru"}, "method": {"name": "r²SCAN", "program": "dft", "known_error": "In our tests its isomer shifts missed 11 measured ones by 0.06 mm/s on average, of a range of 1.9."}, "notes": ["The parameters are for atoms at rest. Velocities are for the γ ray of 89.4 keV. They are calculated without the U, on the structure and in the magnetic order that r²SCAN+U gave. The coupling is eQVzz, for the excited level's tabulated quadrupole moment Q of +231 mb (Stone, IAEA, INDC(NDS)-0833, 2021).", "The hyperfine field rests on the calculated magnetic order, leaves out its orbital and dipolar parts, which can be as large, and isn't given as a value. In our tests on two oxides, with parallel spins, it was 0.9 and 2.9 times the measured one.", "The isomer shift is against Ru metal, from the density at the nucleus by a straight line that is fitted to the measured shifts of 11 sites. Four of those are complex ions, which we calculated in salts of our own choice. We haven't compared this nucleus's calculated couplings with measured ones.", "The gradients are those of the magnetic state, whose order, uneven filling of the orbitals or slight distortion can give a site a gradient or an asymmetry that the structure's symmetry forbids.", "The gradient at Ru depends on how its open d shell is filled, which spin–orbit coupling, left out here, can change. In our tests on four salts of Fe with nearly degenerate d orbitals, the splittings were mostly 1.6 to 3 times too large.", "The remaining notes are on the crystal's structure and ground state.", "r²SCAN+U can choose the wrong magnetic order, or give one to a crystal that really has none."], "caution": "The crystal's structure or ground state is in some doubt; see the notes after the results.", "values": {"sites": {"Ru": {"isomer_shift_mm_per_s": 0.39, "quadrupole_coupling_mm_per_s": -1.09, "Vzz_1e21_V_per_m2": -14.1, "asymmetry": 0, "Vzz_axis": "along c", "contact_hyperfine_field_T": null}}}, "structure": {"cell": {"a": 5.241, "c": 5.524}, "sites": [["Ba", "1a", 0, 0, 0], ["Fe", "1d", "1/3", "2/3", 0.5], ["Ru", "1f", "2/3", "1/3", 0.5], ["O", "6l", 0.4208, 0.0145, 0.7011]], "relaxed_in": "r²SCAN+U (U = 2.5 eV on Fe)", "starting_structure": "a calculated one from the Alexandria database"}, "ground_state": {"method": "r²SCAN+U", "program": "dft", "energy_above_hull_meV_per_atom": 96, "magnetic_order": "antiferromagnetic", "kind_of_order_is_decided_in_this_method": false}, "notes_on_the_results": {"notes": ["At Ru the calculation gives a contact hyperfine field of size 34.2 T.", "By Löwdin's projections, Ru's d orbitals hold 5.88 electrons, and dxy + dx²−y² − (dxz + dyz)/2 − dz² is −0.11, with z along the axis of Vzz. These counts move charge from anions to cations, so they compare only between sites with like neighbours, and to about 0.03 electron. A positive imbalance makes Vzz more positive, but uneven p orbitals, which aren't counted, often outweigh it.", "The remaining notes are on the crystal's structure and ground state.", "Another structure of this formula, one from Alexandria in space group P312 too, with much the same sites but 3% smaller in volume, lies 23 meV per atom below the crystal.", "The magnetic order is undecided, since the lowest states are too close to rank with confidence.", "The Ru ions lie on a symmetry axis and, by a rough count from the net moment, may have their d level partly filled, and no run started from a Jahn–Teller distortion that alternates from ion to ion. So r²SCAN+U could have missed a gap that needs such a distortion, or an order of the orbitals or charges.", "The electrons with a U may settle in several states, and this is the lowest that a search found in this cell.", "The crystal comes out as a metal with its U, which suits insulators: a U favours moments, and an order of charges or orbitals that would open a gap can be missed.", "The ground state leaves out spin–orbit coupling, which is strong on Ru, and can change or remove the moments, and with them the order and any gap."]}, "run_times": {"this_property": ["r²SCAN single point (18 atoms, 48 k-points, spin-polarised): 54 s on 4 vCPUs (AMD EPYC).", "r²SCAN single point, 2 runs (18 atoms, 500 k-points, spin-polarised): 81 to 95 s each on 16 vCPUs (AMD EPYC).", "r²SCAN single point with electric field gradients, 2 runs (18 atoms, spin-polarised): 87 s (500 k-points) and 2.1 min (864 k-points) on 16 vCPUs (AMD EPYC).", "Together these used 1.8 vCPU-hours."]}}